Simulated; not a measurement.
{"formula": "Tl6SI2Cl2", "space_group": "C2/m", "property": "electric field gradients and quadrupole couplings", "method": {"name": "r²SCAN+rVV10", "program": "dft", "known_error": "In our tests on 74 crystals, 83 quadrupole couplings of various elements lay typically 10% from the measured ones, and within 25% four times in five, though small ones can be far off."}, "notes": ["The gradients are for atoms at rest. Vzz is the tensor's principal value of largest size. A coupling is the size of eQVzz/h, for the isotope's tabulated quadrupole moment Q (Stone, IAEA, INDC(NDS)-0833, 2021). A site's number counts its element's sites in the structure's order.", "Spin–orbit coupling is left out, which can move the gradients at and beside Tl and I. In our tests it moved some heavy elements' by next to nothing, and Bi's in Bi₂Se₃ by over half.", "We haven't compared a gradient at Tl1 and Tl2 with measurement, so the known error doesn't cover it.", "The remaining notes are on the crystal's structure and ground state.", "Without spin–orbit coupling, the gap in r²SCAN+rVV10 of a halide of Tl or Pb is typically about 10% too narrow.", "With spin–orbit coupling a gap in r²SCAN+rVV10 is usually too narrow, so it needn't be nearer the real one than the gap without."], "caution": "Some of these results are doubtful; see the notes after them.", "values": {"sites": {"Tl1": {"Vzz_1e21_V_per_m2": -17.5, "asymmetry": 0.64}, "Tl2": {"Vzz_1e21_V_per_m2": -13.3, "asymmetry": 0.39}, "S": {"Vzz_1e21_V_per_m2": 4.62, "asymmetry": 0.13, "isotope": "33S", "quadrupole_coupling_size_MHz": 7.76, "highest_NQR_line_MHz": 3.89}, "I": {"Vzz_1e21_V_per_m2": -7.91, "asymmetry": 0.87, "isotope": "127I", "quadrupole_coupling_size_MHz": 132, "highest_NQR_line_MHz": 35.6}, "Cl": {"Vzz_1e21_V_per_m2": -2.5, "asymmetry": 0.26, "Vzz_axis": "at 62° to its shortest bond (to Tl)", "isotope": "35Cl", "quadrupole_coupling_size_MHz": 4.95, "highest_NQR_line_MHz": 2.5}}}, "structure": {"cell": {"a": 6.882, "b": 14.196, "c": 8.287, "beta": 114.74}, "sites": [["Tl", "4i", 0.2693, 0, 0.8167], ["Tl", "8j", 0.1926, 0.3585, 0.7516], ["S", "2a", 0, 0, 0], ["I", "4h", 0, 0.1513, 0.5], ["Cl", "4g", 0, 0.2839, 0]], "relaxed_in": "r²SCAN+rVV10", "starting_structure": "a calculated one from the Alexandria database"}, "ground_state": {"method": "r²SCAN+rVV10", "program": "dft", "energy_above_hull_meV_per_atom": 52, "magnetic_order": "none"}, "notes_on_the_results": {"notes": ["By Löwdin's projections, Cl's p orbital along the axis of Vzz holds 1.83 electrons, and the two across it 1.79 each on average. These counts move charge from anions to cations, so they compare only between sites with like neighbours, and to about 0.03 electron. In our tests an imbalance of under 0.2 electron followed the gradient poorly.", "Where the asymmetry is near 1, Vzz's sign and axis say little."]}, "run_times": {"this_property": ["r²SCAN+rVV10 single point with electric field gradients (11 atoms, 108 k-points): 12 s on 16 vCPUs (Intel Xeon).", "r²SCAN+rVV10 single point (11 atoms, 108 k-points): 18 s on 16 vCPUs (Intel Xeon).", "Together these used 8.0 vCPU-minutes."]}}